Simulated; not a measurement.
{"formula": "Sb3O4F", "space_group": "P2_1/c", "property": "point defect", "of": {"defect": "O vacancy", "site": ["O", "4e", 0.3775, 0.1685, 0.5297]}, "method": {"name": "r²SCAN supercell at one k-point, searched from several starting structures in PBEsol, corrected for its size, and set against HSE06's band edges", "program": "VASP 6.6.1, with our DFT code for the band edges and the permittivity, and pydefect 0.10.1 for the correction", "known_error": "Seven anion vacancies' levels were 0.6 eV from measured ones on average; formation energies were 0.5 eV off for Schottky and Frenkel pairs, nearly all in halides, and a like calculation of neutral oxygen vacancies was 0.8 eV off."}, "notes": ["The remaining notes are on the crystal's structure and ground state.", "The gap in r²SCAN is typically 20 to 30% too narrow, by our tests."], "caution": "Some of these results are doubtful; see the notes after them.", "values": {"host_band_gap_eV": 3.99, "stable_charges": [2, 0, -2], "further_charges_may_be_stable": true, "transition_levels": [{"charges": "+2/0", "above_valence_band_eV": 1.79, "below_conduction_band_eV": 2.19}, {"charges": "0/-2", "above_valence_band_eV": 3.09, "below_conduction_band_eV": 0.9}], "formation_energy_with_fermi_level_at_valence_band_top_eV": {"+2": -2.09, "+1": -0.29, "0": 1.5, "-1": 4.76, "-2": 7.68}, "formation_energy_with_fermi_level_in_mid_gap_eV": 1.5, "growth_for_these_energies": {"favours_the_defect": "most", "chemical_potentials_from_elements_at_0_K_eV": {"O": -2.36}, "in_equilibrium_with": ["elemental Sb", "solid SbOF from the Materials Project"]}, "opposite_growth": {"chemical_potentials_from_elements_at_0_K_eV": {"O": -1.91}, "in_equilibrium_with": ["solid SbOF from the Materials Project", "solid SbO₂ from the Materials Project"], "adds_to_formation_energy_eV": 0.45}, "capture_of_a_carrier": {"charge_before": 2, "captures": "electron", "zero_phonon_line_eV": 2.19, "relaxation_energy_eV": 1.47, "mean_phonon_energy_meV": 22, "huang_rhys_factor": 65.2, "classical_barrier_to_nonradiative_capture_eV": 0.09, "emission_peak_if_radiative_eV": 0.72, "emission_width_at_300_K_eV": 0.67}}, "structure": {"cell": {"a": 5.657, "b": 4.788, "c": 20.553, "beta": 94.27}, "sites": [["Sb", "4e", 0.1825, 0.0715, 0.0811], ["Sb", "4e", 0.2092, 0.0587, 0.7348], ["Sb", "4e", 0.3102, 0.5186, 0.9282], ["O", "4e", 0.1045, 0.1231, 0.6423], ["O", "4e", 0.0937, 0.6689, 0.7301], ["O", "4e", 0.1173, 0.6968, 0.4689], ["O", "4e", 0.3775, 0.1685, 0.5297], ["F", "4e", 0.3972, 0.6819, 0.3613]], "relaxed_in": "r²SCAN", "starting_structure": "a calculated one from the Materials Cloud three-dimensional crystals database, as copied in the data set Massive Atomic Diversity"}, "ground_state": {"method": "r²SCAN", "program": "our DFT code", "energy_above_hull_meV_per_atom": 0, "magnetic_order": "none"}, "notes_on_the_results": {"notes": ["Charges from +2 to −2 were calculated, in a supercell of 128 atoms whose images lie 11.1 Å apart. There, at one mean-value k-point, away from Γ, VASP relaxed 17 defect structures with PBEsol, and then, with r²SCAN, the best at each charge that the defect held. A relaxation stops, often at its first step in the second functional, once it is predicted to gain under 4 meV more in the first or 8 meV in the second, and that gain is counted. One that runs out of steps may have up to 50 meV left. The size correction (after Kumagai and Oba) uses a static permittivity taken as 9.3 to 13.9 by axis. In our DFT code's perturbation theory with r²SCAN a polar vibration is too near zero in frequency to fix the permittivity, and that vibration is taken as real and very soft. Of three sites it is on the one that is lowest at a charge of +2, by 0.01 and 0.92 eV in PBEsol. Its other charges were started only there, and on another site its levels may differ. Of the four sites that O has, only three were calculated.", "Aligned by the mean electrostatic potential, HSE06's valence-band top lies 0.41 eV below r²SCAN's, and its conduction-band bottom 0.27 eV above r²SCAN's, whose gap is 3.31 eV with the supercell's settings. These values leave out spin–orbit coupling, which narrows the ground state's gap by 0.03 eV. Unless it is said below, a deep level stays put while those edges move, so its depth changes by that edge's shift.", "The level (+2/0) takes more than one electron at once, but there the charge +1 lies 0.01 eV higher, so near that a negative U isn't shown. The level (0/−2) takes more than one electron at once (negative U), and there the charge −1 lies 0.17 eV higher.", "At a charge of +2, one F atom nearby moves 2.4 Å, into the empty site, and then has 1 Sb at 2.01 Å. At a charge of 0, its 3 nearest Sb (at first 2.01 to 2.28 Å away) move by up to 0.2 Å outwards and 0.3 Å inwards. At a charge of −2, its 3 nearest Sb (at first 2.01 to 2.28 Å away) move by up to 0.2 Å outwards and 0.8 Å inwards.", "At a charge of +2 the defect can capture an electron from the conduction-band bottom, which frees 2.19 eV. The atoms then move, by 12.0 amu^½ Å in mass-weighted distance, and give 1.47 eV to phonons, so the emission peaks at 0.72 eV. Of that relaxation, 0.18 eV is the correction for the cell's size, mostly for the ions' polarisation beyond it. The motion and its forces are only those within the cell. By the forces that set off that motion, the phonons' mean energy is 22 meV, and so the Huang–Rhys factor is 65. That makes the band 0.43 eV wide at half its height in the cold, and 0.67 eV at 300 K. The two states' parabolas cross 0.09 eV up, which is the classical barrier to capture without light. Any error in HSE06's gap passes into these energies. This capture is at the level (+2/+1), 1.80 eV above the valence-band top and 2.19 eV below the conduction-band bottom. That isn't among the levels above, since the state at a charge of +1 misses being stable by 0.01 eV where it comes nearest. In that state, with one unpaired electron and 62% of the atoms' spin on one Sb, one F atom nearby moves 2.7 Å, into the empty site, and then has 1 Sb at 1.99 Å. Stiff modes rule the phonons' mean energy, so the Huang–Rhys factor is a lower bound. In our tests in GaN, this method's emission peaks were 0.15 to 0.9 eV too low.", "F₂ and O₂ are taken as no richer than at 1000 K and 1 bar, and all else is at 0 K. With the Fermi level less than 1.04 eV above the valence-band top, or less than 0.15 eV below the conduction-band bottom, its energy is below zero, so it would form until it had pushed the Fermi level back.", "Only the nearest neighbours are listed, so longer bonds may be left out. HSE06 often makes so wide a gap too narrow, by a few tenths of an eV or, in the widest, by over 2 eV, so levels may lie further from one edge or both than is given, and one just inside the true gap may be missed. The edges' error also passes into the formation energies of charged states, and of those with a shallow or localised carrier."]}, "run_times": {"this_property": ["Our DFT code, r²SCAN single point (32 atoms, 16 k-points): 14 s on 4 vCPUs (AMD EPYC).", "Our DFT code, HSE06 single point with band energies (32 atoms, 12 k-points, bands at 2 k-points): 3.1 min on 16 vCPUs (AMD EPYC).", "Our DFT code, r²SCAN single point with band energies (32 atoms, 36 k-points, bands at 4 k-points): 14 s on 16 vCPUs (AMD EPYC).", "Our DFT code, r²SCAN DFPT Γ-point phonons, permittivity and Born charges with their ground state (32 atoms, 16 k-points, further k-points of its own for the field's response): 1.8 min on 16 vCPUs (AMD EPYC).", "pydefect, finite-size charge corrections, 18 runs: 2 to 4 s each on 4 vCPUs, summing to 57 s.", "Its runs, timed or not, include those on the perfect crystal, and any on an element, but not those behind its hull of competing phases."]}}